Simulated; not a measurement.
{"formula": "Ag4ICl3", "space_group": "I-42m", "property": "orbital make-up of the electronic states", "method": {"name": "r²SCAN+rVV10, with Löwdin's projections of the states", "program": "our DFT code", "known_error": "In our tests on 61 crystals, our DFT code and VASP agreed within 0.05 eV on a centre and 1 point on a share nine times in ten, but another choice of orbitals often changes a share by 10 to 60% of itself, and typically moves a centre by 0.1 eV, or by 0.3 for an early metal's d and 0.7 for a metal's p."}, "notes": ["Our DFT code projects the states on free atoms' orbitals, made orthogonal by Löwdin's method, and our own script averages over energy, so counts and shares are approximate.", "A shell's centre is the mean energy of the middle 80% of its filled states, over all its element's atoms, and its marks are the means around their 10% and 90% points. Its count includes its share of the bonds, so a formally empty shell has one too.", "Energies are from the valence-band top, and states are counted down to −12 eV, or −17 for I 5p and Cl 3p. A shell may have gaps between its marks, so its centre is a mean and needn't be a level. Weight in a distant band can pull a mark far out, and the centre too.", "The shares of the highest filled and the lowest empty state are means over any states that are degenerate with them. Those within 0.3 eV can differ, since a flatter band nearby can outweigh that state.", "These states are calculated without spin–orbit coupling, which would split I 5p.", "The remaining notes are on the crystal's structure and ground state.", "r²SCAN+rVV10 puts Cu's and Ag's filled d levels too high, so such a compound's gap is typically 1 to 2 eV too narrow, and can close."], "caution": "Some of these results are doubtful; see the notes after them.", "structure": {"cell": {"a": 6.071, "c": 12.173}, "sites": [["Ag", "8i", 0.2339, 0.2339, 0.3674], ["I", "2a", 0, 0, 0], ["Cl", "2b", 0, 0, 0.5], ["Cl", "4d", 0, 0.5, 0.25]], "relaxed_in": "r²SCAN+rVV10", "starting_structure": "a calculated one from the Open Quantum Materials Database"}, "values": {"filled_shells": {"Ag 4d": {"electrons_per_atom": 9.9, "centre_eV": -2.36, "lower_mark_eV": -4.1, "upper_mark_eV": -0.9}, "I 5p": {"electrons_per_atom": 5.4, "centre_eV": -2.32, "lower_mark_eV": -3.8, "upper_mark_eV": -0.4}, "Cl 3p": {"electrons_per_atom": 5.6, "centre_eV": -3.49, "lower_mark_eV": -4.6, "upper_mark_eV": -0.8}}, "shares_within_0.3_eV_of_the_valence_band_top_percent": {"Ag 4d": 45, "Cl 3p": 29, "I 5p": 25, "the rest": 1}, "shares_within_0.3_eV_of_the_conduction_band_bottom_percent": {"Cl 3p": 3, "I 5p": 2, "Ag 4d": 1, "the rest": 94}, "shares_of_the_highest_filled_state_percent": {"Ag 4d": 44, "Cl 3p": 32, "I 5p": 23, "the rest": 1}, "shares_of_the_lowest_empty_state_percent": {"the rest": 100}}, "ground_state": {"method": "r²SCAN+rVV10", "program": "our DFT code", "energy_above_hull_meV_per_atom": 76, "magnetic_order": "none"}, "notes_on_the_results": {"notes": ["The rest of the states lies in shells that aren't named, such as most elements' outer s, or in no orbital, as between the atoms. At the conduction-band bottom it is so large that the named shells are a poor description. Most metals' empty p shells aren't projected on, so their neighbours' counts and shares take in part of that weight."]}, "run_times": {"this_property": ["Our DFT code, r²SCAN+rVV10 single point with density of states (8 atoms, 5×5×5 k-mesh, 10×10×10 k-mesh for the density of states): 15 s on 16 vCPUs (AMD EPYC)."]}}